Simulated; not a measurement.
{"formula": "CdScInCl6", "space_group": "P312", "property": "relaxed structure and formation energy", "method": {"name": "r²SCAN+rVV10", "program": "dft"}, "notes": ["A learned potential took the relaxation's first steps, and DFT finished it. No distortion of lower symmetry was looked for, except any that an order of spins or orbitals brings, so the crystal may be unstable against one.", "The hull is built from a list of measured and predicted phases of these elements, in the same method. Most of those were relaxed by a learned potential and then loosely by DFT, which in a few left the potential's cell as it was.", "In our tests the cohesive energies of 22 transition metals missed by 0.4 eV per atom on average, and a compound carries its elements' errors in proportion.", "Through its 6 Cl, Cd shares edges with 3 Sc, and corners with 6 In. Through its 6 Cl, Sc shares edges with 3 Cd, and corners with 6 In. Through its 6 Cl, In shares corners with 6 Cd and 6 Sc.", "Our list of phases has no other structure of this formula, so none was compared.", "The gap of a halide in r²SCAN+rVV10 is typically 25 to 35% too narrow, by our tests."], "values": {"formation_energy_eV_per_atom": -1.795, "energy_above_hull_meV_per_atom": 27, "cohesive_energy_eV_per_atom": 3.58, "band_gap_eV": 2.55, "gap_is_direct": true, "least_direct_gap_eV": 2.55, "density_g_per_cm3": 3.14, "volume_Å3_per_atom": 28.52, "magnetic_order": "none", "dimensions_of_bonding": 3, "is_polar": false, "nearest_neighbours_Å": {"Sc–Cl": 2.5, "Cd–Cl": 2.63, "In–Cl": 3.12}, "neighbours": {"Cd": "6 Cl at 2.63 Å [CdCl₆ octahedron, angles 80 to 98°]", "Sc": "6 Cl at 2.50 Å [ScCl₆ octahedron, angles 85 to 98°]", "In": "6 Cl at 3.12 Å [InCl₆ octahedron]", "Cl": "1 Sc at 2.50 Å, 1 Cd at 2.63 Å (Sc–Cl–Cd 98°) and 1 In at 3.12 Å"}, "shortest_distances_of_other_pairs_Å": {"Cd–Sc": 3.86}, "lowest_mixture_of_other_formulas": [{"formula": "CdInCl3", "space_group": "Pnma", "share_of_atoms": 0.556, "formation_energy_eV_per_atom": -1.271, "structure_is_by_analogy": true}, {"formula": "ScCl3", "space_group": "R-3", "share_of_atoms": 0.444, "formation_energy_eV_per_atom": -2.51, "structure_is_from": "the Materials Project"}], "energy_above_that_mixture_meV_per_atom": 27}, "structure": {"cell": {"a": 6.679, "c": 6.644}, "sites": [["Cd", "1a", 0, 0, 0], ["Sc", "1c", "1/3", "2/3", 0], ["In", "1f", "2/3", "1/3", 0.5], ["Cl", "6l", 0.0486, 0.3479, 0.2204]], "relaxed_in": "r²SCAN+rVV10", "before_relaxation": {"source": "a calculated one from the Alexandria database", "space_group": "P312", "cell": {"a": 6.774, "c": 6.934}, "sites": [["Cd", "1a", 0, 0, 0], ["Sc", "1c", "1/3", "2/3", 0], ["In", "1f", "2/3", "1/3", 0.5], ["Cl", "6l", 0.0483, 0.3502, 0.2115]]}}, "notes_on_the_results": {"notes": ["The formation energy is relative to hcp Cd, hcp Sc (ferromagnetic in r²SCAN+rVV10, unlike the real metal; the moments lower that metal by about 40 meV per Sc atom), fcc In and Cl₂ molecules.", "No moments survive from a start with parallel spins.", "The band gap is direct, at A."], "on_the_method": {"known_error": "On compounds with a large volume per atom in our tests, it missed measured formation enthalpies by 0.06 eV per atom and volumes by 1.7% on average. Its competing phases and elements may have used any of our builds. Put on one zero, their energies agreed within 0.13 meV per atom in nine of ten, but about one magnetic run in fifty ended in another state."}}, "run_times": {"relaxation_and_ground_state": ["The learned potential PET-MAD, first guess at the structure, which DFT may not use (9 atoms): 11 s on 4 vCPUs (AMD EPYC).", "r²SCAN+rVV10 single point (9 atoms, 4×4×4 k-mesh, spin-polarised): 23 s on 4 vCPUs (Intel Xeon).", "r²SCAN+rVV10 relaxation (9 atoms, 4×4×4 k-mesh, 7 steps): 24 s on 4 vCPUs (Intel Xeon).", "r²SCAN+rVV10 relaxation (9 atoms, 192 k-points, 2 steps): 9 s on 16 vCPUs (Intel Xeon).", "r²SCAN+rVV10 single point with band energies, 2 runs (9 atoms, 4×4×4 k-mesh): 15 s (bands at 11 k-points) and 16 s (bands at 48 k-points) on 4 vCPUs (Intel Xeon).", "Together these used 8.3 vCPU-minutes."]}}